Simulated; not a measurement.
{"formula": "Fe8O9", "space_group": "P-1", "property": "band gap and magnetic moments under pressure", "method": {"name": "r²SCAN+U (U = 2.5 eV on Fe), from cells of slightly less and more volume with the shape and atoms relaxed, at 0 K", "program": "dft", "known_error": "In our tests of r²SCAN on nine mostly stiff crystals without moments, the gap's dE/d ln V was on average 1.0 eV from the measured one and its dE/dP 7 meV per GPa, though a soft crystal's error per GPa can be many times that, and those tests say nothing of a magnet's slopes."}, "notes": ["The remaining notes are on the crystal's structure and ground state.", "In our tests on oxides, the gap in r²SCAN with a U missed measured ones by 0.5 eV on average, and was about as often too wide as too narrow.", "r²SCAN+U can choose the wrong magnetic order, or give one to a crystal that really has none."], "caution": "The crystal's structure or ground state is in some doubt; see the notes after the results.", "values": {"gap_slope_with_pressure_meV_per_GPa": -20.5, "gap_slope_with_log_volume_eV": 3.2, "least_direct_gap_slope_with_log_volume_eV": 3.21, "log_moment_slope_with_log_volume": 0.11, "hydrostatic_bulk_modulus_GPa": 156}, "structure": {"cell": {"a": 6.1, "b": 6.777, "c": 9.145, "alpha": 103.23, "beta": 90.32, "gamma": 102.65}, "sites": [["Fe", "1a", 0, 0, 0], ["Fe", "1d", 0.5, 0, 0], ["Fe", "2i", 0.006, 0.0093, 0.3306], ["Fe", "2i", 0.1641, 0.6582, 0.4374], ["Fe", "2i", 0.1685, 0.6723, 0.779], ["Fe", "2i", 0.1719, 0.6542, 0.1122], ["Fe", "2i", 0.3368, 0.335, 0.8885], ["Fe", "2i", 0.3409, 0.3334, 0.5586], ["Fe", "2i", 0.4879, 0.0194, 0.3329], ["O", "2i", 0.061, 0.3446, 0.0535], ["O", "2i", 0.0681, 0.3364, 0.7216], ["O", "2i", 0.0814, 0.3452, 0.4113], ["O", "2i", 0.2197, 0.9689, 0.1608], ["O", "2i", 0.2363, 0.9892, 0.5076], ["O", "2i", 0.2687, 0.0143, 0.8436], ["O", "2i", 0.3891, 0.6692, 0.6029], ["O", "2i", 0.3929, 0.652, 0.9563], ["O", "2i", 0.4092, 0.6929, 0.2902]], "relaxed_in": "r²SCAN+U (U = 2.5 eV on Fe)", "starting_structure": "a calculated one from the Materials Project"}, "ground_state": {"method": "r²SCAN+U", "program": "dft", "energy_above_hull_meV_per_atom": 46, "band_gap_eV": 1.34, "magnetic_order": "antiferromagnetic"}, "notes_on_the_results": {"notes": ["With 2% less and more volume (steps of 0.02 in ln V), and the shape and atoms relaxed, in the same magnetic order, the pressure changes by +3.27 and −2.99 GPa, which is a bulk modulus of 156 GPa. Each 1% of volume changes a by 0.39%, b by 0.30% and c by 0.31%, and the angles too.", "The r²SCAN+U gap changes by −64 meV when squeezed and by +64 meV when stretched, so dE/d ln V is 3.20 eV and dE/dP is −20.5 meV per GPa.", "The gap stays direct, so the least direct gap has nearly the same slope.", "The integral of the spin density's size, which is 1.87 μB per atom, changes by −0.22% when squeezed and by +0.21% when stretched, so d ln m/d ln V is 0.11.", "The remaining notes are on the crystal's structure and ground state.", "The crystal's relaxation began in space group P1 with 34 atoms in the primitive cell, and ended within 0.03 Å of the higher symmetry of space group P-1.", "The lowest calculated mixture of competing phases rests on the fitted energy of Fe, with which that metal's compounds are usually off by 0.1 eV for each of its atoms, and seldom by over 0.3. Alloys and other metal-rich compounds of Fe are left out in r²SCAN+U, and one of them might lower the mixture."]}, "run_times": {"this_property": ["r²SCAN+U relaxation in a fixed cell, 9 runs (68 atoms, 60 k-points, spin-polarised): from 87 min (3 steps) to 3.8 h (7 steps) on 16 vCPUs (AMD EPYC), summing to 24 h.", "r²SCAN+U single point with band energies, 3 runs (68 atoms, 60 k-points, bands at 37 k-points, spin-polarised): 4.8 to 8.2 min each on 16 vCPUs (AMD EPYC), summing to 21 min.", "Together these used 395 vCPU-hours."]}}